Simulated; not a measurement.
{"formula": "BeCl2", "space_group": "I4_1/acd", "property": "band gap under pressure", "method": {"name": "r²SCAN, from cells of slightly less and more volume with the shape and atoms relaxed, at 0 K", "program": "dft", "known_error": "In our tests of r²SCAN on nine mostly stiff crystals without moments, the gap's dE/d ln V was on average 1.0 eV from the measured one and its dE/dP 7 meV per GPa, though a soft crystal's error per GPa can be many times that."}, "notes": ["The remaining notes are on the crystal's structure and ground state.", "The gap of a halide in r²SCAN is typically 25 to 35% too narrow, by our tests."], "values": {"gap_slope_with_pressure_meV_per_GPa": -246, "gap_slope_with_log_volume_eV": 2.25, "least_direct_gap_slope_with_log_volume_eV": 2.25, "hydrostatic_bulk_modulus_GPa": 9.2}, "structure": {"origin_choice": 2, "cell": {"a": 10.841, "c": 18.035}, "sites": [["Be", "32g", 0.0844, 0.125, 0.311], ["Cl", "16d", 0, 0.25, 0.0061], ["Cl", "16e", 0.1809, 0, 0.25], ["Cl", "32g", 0.0394, 0.0356, 0.8755]], "relaxed_in": "r²SCAN", "starting_structure": "a measured one from the Crystallography Open Database"}, "ground_state": {"method": "r²SCAN", "program": "dft", "energy_above_hull_meV_per_atom": 0, "band_gap_eV": 7.05, "magnetic_order": "none"}, "notes_on_the_results": {"notes": ["With 2% less and more volume (steps of 0.02 in ln V), and the shape and atoms relaxed, the pressure changes by +0.20 and −0.17 GPa, which is a bulk modulus of 9.2 GPa. Each 1% of volume changes a by 0.49% and c by 0.02%.", "The r²SCAN gap changes by −46 meV when squeezed and by +44 meV when stretched, so dE/d ln V is 2.25 eV and dE/dP is −245.6 meV per GPa.", "The gap stays direct, so the least direct gap has nearly the same slope."]}, "run_times": {"this_property": ["r²SCAN relaxation in a fixed cell, 5 runs (48 atoms, 36 k-points): from 25 s (2 steps) to 67 s (4 steps) on 16 vCPUs (Intel Xeon), summing to 3.7 min.", "r²SCAN single point with band energies, 3 runs (48 atoms, 16 k-points, bands at 10 k-points): 22 to 26 s each on 16 vCPUs, summing to 73 s.", "Together these used 79 vCPU-minutes."]}}